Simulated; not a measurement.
{"series": "elimination from an adsorbed fragment, as the face changes (reaction: SiH₃* + H* → SiH₂* + H₂(g); crystal: Ge; cover of the other sites: H)", "what_changes": "the face", "about": "These values are gathered from the members' own records, and the series may have further members that aren't given here. A pair of members is compared in the methods that have both. The methods disagree on it if two put it in opposite orders, each by more than any stated margin, and it's otherwise too close to tell if one is within that margin. Signs are counted likewise. A percentage is null where the mean size is within the margin. Agreement between methods doesn't show that they're right.", "quantities": [{"quantity": "the barrier from the lowest earlier minimum on the surface to the saddle, in eV", "methods_and_checks": ["Plane-wave PAW DFT on slabs in the DFT code, with no zero-point terms. A learned potential proposed the structures, r²SCAN+rVV10 converged them, and any other method is a single point on those. This sort of step hasn't been checked against measurements. Where 17 of our saddles' energies from the gas were set against experiments, mostly for small molecules on silicon and metals, r²SCAN+rVV10 was off by 0.38 eV on average (70% of their mean size), and too low in 16. On the same structures the error was 0.30 eV (55%) in rev-vdW-DF2, 0.28 eV (51%) in RPBE. RPBE has no dispersion term, so can put a state that dispersion binds, as it does a large adsorbed molecule, far too high. The methods' agreement is therefore also counted without it."], "members": [{"member": "(001)-2×1, at the two atoms of one dimer (Ge–SiH₃ and Ge–H)", "note": "Its own record lists a doubt.", "r²SCAN+rVV10": 2.39, "HSE06-D3(BJ)": 2.44, "rev-vdW-DF2": 2.07, "RPBE": 2.14}, {"member": "(110), at two bonded surface atoms (Ge–SiH₃ and Ge–H)", "note": "Its own record lists a doubt.", "r²SCAN+rVV10": 2.21, "HSE06-D3(BJ)": 2.23, "rev-vdW-DF2": 1.86, "RPBE": 1.96}], "agreement": {"margin": 0.03, "all methods but RPBE": {"on_each_member's_sign": {"agree": 2, "disagree": 0}, "on_each_pair's_order": {"agree": 1, "disagree": 0}}, "all methods": {"on_each_member's_sign": {"agree": 2, "disagree": 0}, "on_each_pair's_order": {"agree": 1, "disagree": 0}}, "HSE06-D3(BJ) against r²SCAN+rVV10": {"on_each_member's_sign": {"agree": 2, "disagree": 0}, "on_each_pair's_order": {"agree": 1, "disagree": 0}, "mean_difference": 0.035, "mean_absolute_difference_as_percent_of_the_mean_size": 1.5, "mean_absolute_difference_in_changes_between_members_as_percent_of_their_mean_size": 16.7}, "rev-vdW-DF2 against r²SCAN+rVV10": {"on_each_member's_sign": {"agree": 2, "disagree": 0}, "on_each_pair's_order": {"agree": 1, "disagree": 0}, "mean_difference": -0.335, "mean_absolute_difference_as_percent_of_the_mean_size": 14.6, "mean_absolute_difference_in_changes_between_members_as_percent_of_their_mean_size": 16.7}, "RPBE against r²SCAN+rVV10": {"on_each_member's_sign": {"agree": 2, "disagree": 0}, "on_each_pair's_order": {"agree": 1, "disagree": 0}, "mean_difference": -0.25, "mean_absolute_difference_as_percent_of_the_mean_size": 10.9, "mean_absolute_difference_in_changes_between_members_as_percent_of_their_mean_size": 0.0}}}, {"quantity": "the largest rise on the whole way from the reactants to the products, any desorption included, in eV", "methods_and_checks": ["Plane-wave PAW DFT on slabs in the DFT code, with no zero-point terms. A learned potential proposed the structures, r²SCAN+rVV10 converged them, and any other method is a single point on those. This sort of step hasn't been checked against measurements. Where 17 of our saddles' energies from the gas were set against experiments, mostly for small molecules on silicon and metals, r²SCAN+rVV10 was off by 0.38 eV on average (70% of their mean size), and too low in 16. On the same structures the error was 0.30 eV (55%) in rev-vdW-DF2, 0.28 eV (51%) in RPBE. RPBE has no dispersion term, so can put a state that dispersion binds, as it does a large adsorbed molecule, far too high. The methods' agreement is therefore also counted without it."], "members": [{"member": "(001)-2×1, at the two atoms of one dimer (Ge–SiH₃ and Ge–H)", "note": "Its own record lists a doubt.", "r²SCAN+rVV10": 2.39, "HSE06-D3(BJ)": 2.44, "rev-vdW-DF2": 2.17, "RPBE": 2.14}, {"member": "(110), at two bonded surface atoms (Ge–SiH₃ and Ge–H)", "note": "Its own record lists a doubt.", "r²SCAN+rVV10": 2.21, "HSE06-D3(BJ)": 2.23, "rev-vdW-DF2": 1.86, "RPBE": 1.96}], "agreement": {"margin": 0.03, "all methods but RPBE": {"on_each_member's_sign": {"agree": 2, "disagree": 0}, "on_each_pair's_order": {"agree": 1, "disagree": 0}}, "all methods": {"on_each_member's_sign": {"agree": 2, "disagree": 0}, "on_each_pair's_order": {"agree": 1, "disagree": 0}}, "HSE06-D3(BJ) against r²SCAN+rVV10": {"on_each_member's_sign": {"agree": 2, "disagree": 0}, "on_each_pair's_order": {"agree": 1, "disagree": 0}, "mean_difference": 0.035, "mean_absolute_difference_as_percent_of_the_mean_size": 1.5, "mean_absolute_difference_in_changes_between_members_as_percent_of_their_mean_size": 16.7}, "rev-vdW-DF2 against r²SCAN+rVV10": {"on_each_member's_sign": {"agree": 2, "disagree": 0}, "on_each_pair's_order": {"agree": 1, "disagree": 0}, "mean_difference": -0.285, "mean_absolute_difference_as_percent_of_the_mean_size": 12.4, "mean_absolute_difference_in_changes_between_members_as_percent_of_their_mean_size": 72.2}, "RPBE against r²SCAN+rVV10": {"on_each_member's_sign": {"agree": 2, "disagree": 0}, "on_each_pair's_order": {"agree": 1, "disagree": 0}, "mean_difference": -0.25, "mean_absolute_difference_as_percent_of_the_mean_size": 10.9, "mean_absolute_difference_in_changes_between_members_as_percent_of_their_mean_size": 0.0}}}, {"quantity": "the reaction energy, in eV", "methods_and_checks": ["Plane-wave PAW DFT on slabs in the DFT code, with no zero-point terms. A learned potential proposed the structures, r²SCAN+rVV10 converged them, and any other method is a single point on those. This sort of step hasn't been checked against measurements. Where 17 of our saddles' energies from the gas were set against experiments, mostly for small molecules on silicon and metals, r²SCAN+rVV10 was off by 0.38 eV on average (70% of their mean size), and too low in 16. On the same structures the error was 0.30 eV (55%) in rev-vdW-DF2, 0.28 eV (51%) in RPBE. RPBE has no dispersion term, so can put a state that dispersion binds, as it does a large adsorbed molecule, far too high. The methods' agreement is therefore also counted without it."], "members": [{"member": "(001)-2×1, at the two atoms of one dimer (Ge–SiH₃ and Ge–H)", "note": "Its own record lists a doubt.", "r²SCAN+rVV10": 1.19, "HSE06-D3(BJ)": 1.28, "rev-vdW-DF2": 1.08, "RPBE": 1.02}, {"member": "(110), at two bonded surface atoms (Ge–SiH₃ and Ge–H)", "note": "Its own record lists a doubt.", "r²SCAN+rVV10": 1.56, "HSE06-D3(BJ)": 1.66, "rev-vdW-DF2": 1.45, "RPBE": 1.32}], "agreement": {"margin": 0.03, "all methods but RPBE": {"on_each_member's_sign": {"agree": 2, "disagree": 0}, "on_each_pair's_order": {"agree": 1, "disagree": 0}}, "all methods": {"on_each_member's_sign": {"agree": 2, "disagree": 0}, "on_each_pair's_order": {"agree": 1, "disagree": 0}}, "HSE06-D3(BJ) against r²SCAN+rVV10": {"on_each_member's_sign": {"agree": 2, "disagree": 0}, "on_each_pair's_order": {"agree": 1, "disagree": 0}, "mean_difference": 0.095, "mean_absolute_difference_as_percent_of_the_mean_size": 6.9, "mean_absolute_difference_in_changes_between_members_as_percent_of_their_mean_size": 2.7}, "rev-vdW-DF2 against r²SCAN+rVV10": {"on_each_member's_sign": {"agree": 2, "disagree": 0}, "on_each_pair's_order": {"agree": 1, "disagree": 0}, "mean_difference": -0.11, "mean_absolute_difference_as_percent_of_the_mean_size": 8.0, "mean_absolute_difference_in_changes_between_members_as_percent_of_their_mean_size": 0.0}, "RPBE against r²SCAN+rVV10": {"on_each_member's_sign": {"agree": 2, "disagree": 0}, "on_each_pair's_order": {"agree": 1, "disagree": 0}, "mean_difference": -0.205, "mean_absolute_difference_as_percent_of_the_mean_size": 14.9, "mean_absolute_difference_in_changes_between_members_as_percent_of_their_mean_size": 18.9}}}]}